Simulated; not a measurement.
{"title": "The residual resistivity of amorphous Ru80N20", "composition, at.%": {"Ru": 80.0, "N": 20.0}, "series": ["The residual resistivity of amorphous Ru–N"], "method": "The Kubo–Greenwood formula, summed by our own script on the levels and velocities of plane-wave PAW DFT in VASP 6.6.1, in r²SCAN, PBEsol and LDA, all on structures that PBEsol relaxed at 520 eV on 2×2×2 k-points. Each method has one self-consistent run on each cell, on 8 other inequivalent k-points, at 400 eV, with a Gaussian smearing of 0.1 eV and the PBE PAW datasets N and Ru. The runs have no spin, and no moments were tried. A periodic cell conducts perfectly by itself, so each one's conductivity, as a mean over directions, was summed with an added scattering rate η of 0.1 to 0.5 eV (a Lorentzian's half width), and fitted to 1/(ρ + aη) + cη. The result is the cells' mean ρ, and the extrapolation is our own. The atoms are at rest, so it leaves out phonons, as well as grain boundaries, surfaces, spin–orbit coupling and localisation beyond the cell.", "structures found by": "Three glasses of 140 atoms in a cube were quenched on the learned potential PET-MAD-XS, which has no spin, with every mass set to 40 u. Each random packing was held at 4200 K for 4 ps, cooled to 1260 K at a fixed volume, in 20 ps, and then further at zero pressure. The learned potential PET-MAD relaxed its atoms, and PBEsol then relaxed those and its volume. That is a far faster quench than any real one, and a deposited film may be less dense, differently ordered, partly crystalline or of several phases.", "our tests": "We haven't tested the size of the glass's cell, or the speed of its quench.", "lab check": "This method missed its lab check on glasses. r²SCAN (or PBEsol, for one with moments) was off by a factor of 1.5 on average, where our limit for passing is 1.35, against the measured resistivities of 14 amorphous alloys of transition metals with Si, Al or N. It was too low for 12 of them, and sevenfold too low for the richest in Si. It also put two of Ti with Si in the wrong order, among three pairs that differ only in composition. All were of two elements, only one had N, and none had Cu, Ru, Rh, Ir, B, C, O or two transition metals.", "results": {"r²SCAN": {"the residual resistivity, in µΩ·cm": 109, "the same from each cell alone, µΩ·cm": [106, 107, 113], "the same from η of 0.2 to 0.6 eV, µΩ·cm": 107, "states at the Fermi level, per eV and atom": 0.83}, "PBEsol": {"the residual resistivity, in µΩ·cm": 107, "the same from each cell alone, µΩ·cm": [104, 105, 111], "the same from η of 0.2 to 0.6 eV, µΩ·cm": 106, "states at the Fermi level, per eV and atom": 0.87}, "LDA": {"the residual resistivity, in µΩ·cm": 106, "the same from each cell alone, µΩ·cm": [104, 104, 111], "the same from η of 0.2 to 0.6 eV, µΩ·cm": 105, "states at the Fermi level, per eV and atom": 0.87}}, "the methods' range, as % of their mean": 3, "each element's rough share of the states at the Fermi level within the atoms' spheres, in r²SCAN, %": {"Ru": 97, "N": 3}, "the relaxed cells, in PBEsol": {"density, g/cm³": 11.1, "shortest and typical distance from an atom of the first element to the nearest of the second, Å": {"N–N": [2.42, 2.78], "N–Ru": [1.9, 1.95], "Ru–Ru": [2.38, 2.54]}}, "the first cell": {"vectors, Å": [[12.025, 0.0, 0.0], [0.0, 12.025, 0.0], [0.0, 0.0, 12.025]], "atoms, Å": [["N", 7.02, 4.31, 7.15], ["N", 2.9, 10.26, 0.06], ["N", 10.27, 8.37, 0.24], ["N", 1.33, 9.0, 2.58], ["N", 0.05, 2.8, 1.27], ["N", 11.5, 0.96, 6.85], ["N", 1.32, 11.76, 1.48], ["N", 10.65, 5.68, 11.1], ["N", 2.06, 1.36, 6.53], ["N", 0.23, 10.38, 4.46], ["N", 10.56, 5.3, 1.72], ["N", 10.65, 3.62, 6.33], ["N", 7.37, 5.73, 3.33], ["N", 7.29, 8.34, 4.36], ["N", 5.28, 10.14, 5.84], ["N", 7.59, 9.86, 0.21], ["N", 7.12, 2.53, 11.81], ["N", 5.93, 7.13, 6.57], ["N", 10.21, 7.92, 9.12], ["N", 2.95, 2.13, 1.22], ["N", 9.33, 4.69, 4.61], ["N", 10.73, 7.69, 3.09], ["N", 7.25, 7.03, 9.38], ["N", 8.94, 2.11, 2.49], ["N", 3.83, 7.76, 4.78], ["N", 11.74, 10.6, 8.13], ["N", 0.59, 4.63, 3.46], ["N", 11.76, 1.91, 4.1], ["Ru", 10.91, 9.07, 10.56], ["Ru", 2.93, 5.65, 2.49], ["Ru", 0.92, 9.08, 8.32], ["Ru", 1.39, 1.67, 9.52], ["Ru", 8.19, 3.05, 8.27], ["Ru", 0.12, 1.02, 2.35], ["Ru", 10.48, 8.56, 7.18], ["Ru", 7.24, 6.79, 1.68], ["Ru", 0.08, 11.36, 9.96], ["Ru", 9.16, 6.27, 9.9], ["Ru", 3.13, 1.37, 3.2], ["Ru", 9.05, 1.95, 11.5], ["Ru", 5.28, 3.32, 11.06], ["Ru", 3.93, 9.77, 4.44], ["Ru", 5.86, 8.61, 0.64], ["Ru", 9.89, 10.76, 8.63], ["Ru", 9.72, 1.11, 4.1], ["Ru", 8.43, 8.11, 11.71], ["Ru", 6.85, 11.12, 5.26], ["Ru", 4.38, 5.99, 5.58], ["Ru", 2.21, 2.83, 11.59], ["Ru", 11.93, 1.53, 11.7], ["Ru", 11.39, 2.72, 7.87], ["Ru", 10.75, 10.82, 3.14], ["Ru", 0.68, 7.31, 6.4], ["Ru", 0.06, 4.18, 11.86], ["Ru", 1.45, 2.46, 4.89], ["Ru", 5.84, 8.97, 7.34], ["Ru", 11.74, 11.01, 0.61], ["Ru", 1.05, 11.89, 7.44], ["Ru", 10.21, 3.35, 1.65], ["Ru", 1.83, 3.1, 7.38], ["Ru", 4.49, 0.87, 1.01], ["Ru", 2.65, 5.44, 7.55], ["Ru", 3.03, 7.94, 6.72], ["Ru", 8.22, 11.27, 3.1], ["Ru", 0.14, 4.94, 6.83], ["Ru", 5.47, 5.12, 3.16], ["Ru", 4.37, 3.53, 7.01], ["Ru", 9.5, 10.82, 5.45], ["Ru", 4.81, 6.19, 0.83], ["Ru", 1.91, 5.23, 5.0], ["Ru", 4.37, 5.74, 10.36], ["Ru", 10.48, 1.33, 9.58], ["Ru", 9.56, 0.88, 7.09], ["Ru", 0.96, 4.44, 9.37], ["Ru", 11.2, 8.77, 4.8], ["Ru", 3.79, 3.66, 4.46], ["Ru", 5.7, 2.02, 8.77], ["Ru", 4.02, 10.16, 1.72], ["Ru", 7.36, 10.44, 10.38], ["Ru", 8.14, 8.79, 6.09], ["Ru", 10.31, 3.88, 10.05], ["Ru", 9.76, 0.5, 1.45], ["Ru", 7.79, 4.01, 10.63], ["Ru", 3.43, 3.59, 9.37], ["Ru", 4.79, 6.72, 8.11], ["Ru", 5.4, 11.41, 8.86], ["Ru", 2.25, 7.81, 1.36], ["Ru", 3.73, 7.99, 11.41], ["Ru", 0.49, 5.88, 1.7], ["Ru", 8.07, 0.67, 9.24], ["Ru", 5.2, 11.83, 3.3], ["Ru", 9.38, 9.98, 1.11], ["Ru", 2.68, 0.05, 5.2], ["Ru", 4.62, 10.49, 11.11], ["Ru", 4.83, 1.51, 5.29], ["Ru", 9.13, 5.47, 0.36], ["Ru", 2.08, 6.93, 9.63], ["Ru", 1.99, 7.82, 4.04], ["Ru", 6.62, 4.29, 0.97], ["Ru", 7.07, 6.54, 5.11], ["Ru", 3.98, 1.07, 10.37], ["Ru", 4.39, 7.73, 2.83], ["Ru", 7.29, 1.46, 1.49], ["Ru", 5.44, 2.41, 2.94], ["Ru", 7.62, 10.85, 7.58], ["Ru", 6.38, 11.1, 1.16], ["Ru", 6.36, 0.8, 11.15], ["Ru", 1.7, 10.86, 3.13], ["Ru", 8.31, 8.61, 8.69], ["Ru", 7.86, 3.77, 3.15], ["Ru", 3.76, 10.52, 6.97], ["Ru", 7.59, 6.16, 7.67], ["Ru", 7.22, 1.4, 4.29], ["Ru", 6.29, 3.77, 5.4], ["Ru", 2.66, 11.19, 9.33], ["Ru", 3.64, 1.01, 7.72], ["Ru", 11.07, 3.77, 4.39], ["Ru", 4.09, 3.75, 1.29], ["Ru", 5.97, 4.51, 8.86], ["Ru", 11.74, 8.41, 1.5], ["Ru", 6.79, 6.22, 11.21], ["Ru", 9.57, 6.5, 5.72], ["Ru", 3.57, 8.92, 9.07], ["Ru", 9.59, 11.51, 11.08], ["Ru", 6.93, 1.23, 6.82], ["Ru", 11.91, 0.2, 5.1], ["Ru", 2.31, 5.5, 11.81], ["Ru", 1.54, 9.24, 11.05], ["Ru", 6.27, 9.45, 3.18], ["Ru", 9.81, 4.89, 7.62], ["Ru", 0.21, 6.87, 11.36], ["Ru", 2.06, 0.05, 11.72], ["Ru", 8.96, 8.65, 3.41], ["Ru", 11.69, 6.72, 8.67], ["Ru", 1.7, 3.39, 2.31], ["Ru", 11.76, 6.33, 4.21], ["Ru", 8.77, 3.01, 5.67], ["Ru", 5.88, 8.35, 9.99], ["Ru", 1.51, 9.81, 5.84], ["Ru", 9.39, 6.02, 3.12]]}, "run_times": ["melting and quenching, on the learned potential PET-MAD-XS, 3 runs (140 atoms): 823 to 1,473 s each on 4 vCPUs (AMD EPYC, Intel Xeon).", "relaxations with the learned potential PET-MAD, and not DFT, 3 runs (140 atoms): 18 to 41 s each on 4 vCPUs (Intel Xeon).", "PBEsol relaxation, in VASP, 6 runs (140 atoms): 367 to 4,504 s each on 32 vCPUs (AMD EPYC).", "r²SCAN single point with optical matrix elements, in VASP, 3 runs (140 atoms): 1,545 to 1,781 s each on 32 vCPUs (AMD EPYC, Intel Xeon).", "PBEsol single point with optical matrix elements, in VASP, 3 runs (140 atoms): 961 to 1,494 s each on 32 vCPUs (AMD EPYC, Intel Xeon).", "LDA single point with optical matrix elements, in VASP, 3 runs (140 atoms): 867 to 1,116 s each on 32 vCPUs (AMD EPYC, Intel Xeon)."]}